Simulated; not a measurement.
{"formula": "Na4GeSe4·14H2O", "space_group": "C2", "property": "electric field gradients and quadrupole couplings", "method": {"name": "r²SCAN+rVV10", "program": "dft", "known_error": "In our tests on 74 crystals, 83 quadrupole couplings of various elements lay typically 10% from the measured ones, and within 25% four times in five, though small ones can be far off."}, "notes": ["The gradients are for atoms at rest. Vzz is the tensor's principal value of largest size. A coupling is the size of eQVzz/h, for the isotope's tabulated quadrupole moment Q (Stone, IAEA, INDC(NDS)-0833, 2021). A site's number counts its element's sites in the structure's order.", "Our tests had no ²H. Where water or a CH₃, NH₃ or NH₄ group turns, a measured coupling is an average, and can be far smaller.", "The remaining notes are on the crystal's structure and ground state.", "The gap in r²SCAN+rVV10 is typically 20 to 30% too narrow, by our tests."], "caution": "Some of these results are doubtful; see the notes after them.", "values": {"sites": {"Na1": {"Vzz_1e21_V_per_m2": 0.66, "asymmetry": 0.95, "Vzz_axis": "at 64° to its shortest bond (to O)", "isotope": "23Na", "quadrupole_coupling_size_MHz": 1.67, "highest_NQR_line_MHz": 0.953}, "Na2": {"Vzz_1e21_V_per_m2": 0.81, "asymmetry": 0.45, "Vzz_axis": "at 76° to its shortest bond (to O)", "isotope": "23Na", "quadrupole_coupling_size_MHz": 2.04, "highest_NQR_line_MHz": 1.06}, "Ge": {"Vzz_1e21_V_per_m2": 1.52, "asymmetry": 0.48, "isotope": "73Ge", "quadrupole_coupling_size_MHz": 7.21, "highest_NQR_line_MHz": 1.18}, "O1": {"Vzz_1e21_V_per_m2": -14.5, "asymmetry": 0.84, "isotope": "17O", "quadrupole_coupling_size_MHz": 8.95, "highest_NQR_line_MHz": 2.43}, "O2": {"Vzz_1e21_V_per_m2": -13.7, "asymmetry": 0.79, "isotope": "17O", "quadrupole_coupling_size_MHz": 8.45, "highest_NQR_line_MHz": 2.31}, "O3": {"Vzz_1e21_V_per_m2": -14.3, "asymmetry": 0.84, "isotope": "17O", "quadrupole_coupling_size_MHz": 8.83, "highest_NQR_line_MHz": 2.4}, "O4": {"Vzz_1e21_V_per_m2": -13.6, "asymmetry": 0.8, "isotope": "17O", "quadrupole_coupling_size_MHz": 8.43, "highest_NQR_line_MHz": 2.3}, "O5": {"Vzz_1e21_V_per_m2": -14.2, "asymmetry": 0.78, "isotope": "17O", "quadrupole_coupling_size_MHz": 8.8, "highest_NQR_line_MHz": 2.41}, "O6": {"Vzz_1e21_V_per_m2": -14.8, "asymmetry": 0.82, "isotope": "17O", "quadrupole_coupling_size_MHz": 9.18, "highest_NQR_line_MHz": 2.5}, "O7": {"Vzz_1e21_V_per_m2": -13.9, "asymmetry": 0.83, "isotope": "17O", "quadrupole_coupling_size_MHz": 8.59, "highest_NQR_line_MHz": 2.34}, "H1": {"Vzz_1e21_V_per_m2": 3.39, "asymmetry": 0.14, "isotope": "2H", "quadrupole_coupling_size_MHz": 0.234, "highest_NQR_line_MHz": 0.184}, "H2": {"Vzz_1e21_V_per_m2": 4.21, "asymmetry": 0.11, "isotope": "2H", "quadrupole_coupling_size_MHz": 0.291, "highest_NQR_line_MHz": 0.226}, "H3": {"Vzz_1e21_V_per_m2": 3.51, "asymmetry": 0.12, "isotope": "2H", "quadrupole_coupling_size_MHz": 0.243, "highest_NQR_line_MHz": 0.19}, "H4": {"Vzz_1e21_V_per_m2": 3.37, "asymmetry": 0.14, "isotope": "2H", "quadrupole_coupling_size_MHz": 0.233, "highest_NQR_line_MHz": 0.183}, "H5": {"Vzz_1e21_V_per_m2": 3.62, "asymmetry": 0.11, "isotope": "2H", "quadrupole_coupling_size_MHz": 0.25, "highest_NQR_line_MHz": 0.195}, "H6": {"Vzz_1e21_V_per_m2": 3.57, "asymmetry": 0.12, "isotope": "2H", "quadrupole_coupling_size_MHz": 0.247, "highest_NQR_line_MHz": 0.193}, "H7": {"Vzz_1e21_V_per_m2": 3.98, "asymmetry": 0.1, "isotope": "2H", "quadrupole_coupling_size_MHz": 0.275, "highest_NQR_line_MHz": 0.213}, "H8": {"Vzz_1e21_V_per_m2": 3.48, "asymmetry": 0.13, "isotope": "2H", "quadrupole_coupling_size_MHz": 0.241, "highest_NQR_line_MHz": 0.189}, "H9": {"Vzz_1e21_V_per_m2": 3.65, "asymmetry": 0.13, "isotope": "2H", "quadrupole_coupling_size_MHz": 0.253, "highest_NQR_line_MHz": 0.198}, "H10": {"Vzz_1e21_V_per_m2": 3.76, "asymmetry": 0.11, "isotope": "2H", "quadrupole_coupling_size_MHz": 0.26, "highest_NQR_line_MHz": 0.202}, "H11": {"Vzz_1e21_V_per_m2": 4.28, "asymmetry": 0.11, "isotope": "2H", "quadrupole_coupling_size_MHz": 0.295, "highest_NQR_line_MHz": 0.23}, "H12": {"Vzz_1e21_V_per_m2": 3.4, "asymmetry": 0.13, "isotope": "2H", "quadrupole_coupling_size_MHz": 0.235, "highest_NQR_line_MHz": 0.184}, "H13": {"Vzz_1e21_V_per_m2": 3.73, "asymmetry": 0.13, "isotope": "2H", "quadrupole_coupling_size_MHz": 0.258, "highest_NQR_line_MHz": 0.201}, "H14": {"Vzz_1e21_V_per_m2": 3.48, "asymmetry": 0.13, "isotope": "2H", "quadrupole_coupling_size_MHz": 0.24, "highest_NQR_line_MHz": 0.188}, "Se1": {"Vzz_1e21_V_per_m2": 32.3, "asymmetry": 0.07}, "Se2": {"Vzz_1e21_V_per_m2": 33.6, "asymmetry": 0.05}}}, "structure": {"cell": {"a": 12.746, "b": 10.876, "c": 8.043, "beta": 107.72}, "sites": [["Na", "4c", 0.1445, 0, 0.5898], ["Na", "4c", 0.1659, 0.2955, 0.3211], ["Ge", "2a", 0, 0.7152, 0], ["O", "4c", 0.0072, 0.0229, 0.3069], ["O", "4c", 0.0298, 0.2836, 0.8159], ["O", "4c", 0.141, 0.7858, 0.5533], ["O", "4c", 0.1416, 0.2147, 0.5785], ["O", "4c", 0.1709, 0.151, 0.0929], ["O", "4c", 0.1869, 0.4916, 0.4779], ["O", "4c", 0.2229, 0.437, 0.1416], ["H", "4c", 0.0386, 0.9674, 0.2379], ["H", "4c", 0.0104, 0.1042, 0.2604], ["H", "4c", 0.0404, 0.3729, 0.8294], ["H", "4c", 0.0823, 0.247, 0.9199], ["H", "4c", 0.091, 0.2439, 0.6399], ["H", "4c", 0.1034, 0.7298, 0.6119], ["H", "4c", 0.1139, 0.7662, 0.4297], ["H", "4c", 0.1213, 0.5334, 0.4025], ["H", "4c", 0.1514, 0.0636, 0.0845], ["H", "4c", 0.1693, 0.4898, 0.0599], ["H", "4c", 0.1804, 0.4984, 0.5941], ["H", "4c", 0.213, 0.241, 0.6592], ["H", "4c", 0.248, 0.1506, 0.095], ["H", "4c", 0.2345, 0.9022, 0.9306], ["Se", "4c", 0.0484, 0.5893, 0.7946], ["Se", "4c", 0.1504, 0.8408, 0.1378]], "relaxed_in": "r²SCAN+rVV10", "starting_structure": "a measured one from the Crystallography Open Database"}, "ground_state": {"method": "r²SCAN+rVV10", "program": "dft", "energy_above_hull_meV_per_atom": 0, "magnetic_order": "none"}, "notes_on_the_results": {"notes": ["Where the asymmetry is near 1, Vzz's sign and axis say little.", "The remaining notes are on the crystal's structure and ground state.", "Its volume ends 5% smaller than in the measured structure from which it began. The calculation leaves out thermal and zero-point expansion."]}, "run_times": {"this_property": ["r²SCAN+rVV10 single point with electric field gradients (51 atoms, 80 k-points): 29 s on 16 vCPUs (AMD EPYC)."]}}